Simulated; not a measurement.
{"formula": "LiNiScF6", "space_group": "P4_2nm", "property": "band gap", "method": {"name": "HSE06, without phonons or spin–orbit coupling", "program": "dft", "known_error": "In our tests on 44 magnetic insulators of 3d metals, HSE06 missed the measured gap, mostly an edge of absorption, by 0.7 eV on average, and was usually too wide."}, "notes": ["The least direct gap is taken within one spin.", "Excitations within a partly filled d shell can absorb light far below this gap.", "The remaining notes are on the crystal's structure and ground state.", "r²SCAN+U can choose the wrong magnetic order, or give one to a crystal that really has none."], "caution": "The crystal's structure or ground state is in some doubt; see the notes after the results.", "structure": {"cell": {"a": 4.715, "c": 9.242}, "sites": [["Li", "2a", 0, 0, 0], ["Ni", "2a", 0, 0, 0.3304], ["Sc", "2a", 0, 0, 0.6654], ["F", "4c", 0.1964, 0.1964, 0.4977], ["F", "4c", 0.1971, 0.1971, 0.1667], ["F", "4c", 0.2001, 0.2001, 0.8289]], "relaxed_in": "r²SCAN+U (U = 2.4 eV on Ni)", "starting_structure": "a calculated one from the Alexandria database"}, "values": {"band_gap_eV": 6.41, "gap_type": "indirect", "valence_top_at": "A", "conduction_bottom_at": "Γ", "least_direct_gap_eV": 6.44, "least_direct_gap_at": "Γ", "sizes_of_the_largest_moments_within_atomic_spheres_μB": {"Ni": 1.77}}, "ground_state": {"method": "r²SCAN+U", "program": "dft", "energy_above_hull_meV_per_atom": 9, "band_gap_eV": 5.29, "magnetic_order": "ferromagnetic", "kind_of_order_is_decided_in_this_method": false}, "notes_on_the_results": {"notes": ["Both edges belong to the minority spin.", "The remaining notes are on the crystal's structure and ground state.", "The magnetic order is undecided, since the lowest states are too close to rank with confidence.", "The gap depends on the order: in r²SCAN+U and on the same k-points, another state, with opposed spins and no net moment, has a gap that is 0.16 eV wider."]}, "run_times": {"this_property": ["HSE06 single point (18 atoms, 32 k-points, spin-polarised): 50 s on 16 vCPUs (Intel Xeon)."]}}